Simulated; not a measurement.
{"formula": "BaSr6Zn2", "space_group": "C2/m", "property": "Bader charges", "method": {"name": "r²SCAN, with Bader's analysis of the density", "program": "our DFT code", "known_error": "In our tests on over 100 crystals, our DFT code's and VASP's mean charges of an element differed by 0.01 e in the median, and by about 0.3 e at most, in perchlorates, where our DFT code's match a calculation with all the electrons."}, "notes": ["Sites are numbered by element in the order of the structure's list, and are given only where an element's atoms differ by 0.05 e or more.", "A Bader charge is not an oxidation state: in a salt it's usually smaller, and in an alloy it also counts how the atoms share the space.", "Our own script averages the atoms' charges, and gives any maximum of the density on a bond between two like atoms of a non-metal or metalloid to those atoms.", "Electrons between the atoms, as in an electride, count as an atom's unless the density has a maximum there."], "caution": "The crystal's structure or ground state is in some doubt; see the notes after the results.", "values": {"mean_charges_e": {"Ba": 0.83, "Sr": 0.6, "Zn": -2.22}, "charges_of_unlike_sites_e": {"Sr1": 0.63, "Sr2": 0.39, "Sr3": 0.79}, "mean_basin_volumes_Å3": {"Ba": 41.5, "Sr": 40.3, "Zn": 59.7}}, "structure": {"cell": {"a": 14.783, "b": 4.098, "c": 14.401, "beta": 112.5}, "sites": [["Ba", "2a", 0, 0, 0], ["Sr", "4i", 0.045, 0, 0.3066], ["Sr", "4i", 0.2922, 0, 0.1329], ["Sr", "4i", 0.3305, 0, 0.4111], ["Zn", "4i", 0.3274, 0, 0.7759]], "relaxed_in": "r²SCAN", "starting_structure": "a calculated one from the Alexandria database"}, "ground_state": {"method": "r²SCAN", "program": "our DFT code", "energy_above_hull_meV_per_atom": 51, "magnetic_order": "none", "kind_of_order_is_decided_in_this_method": false}, "notes_on_the_results": {"notes": ["The remaining notes are on the crystal's structure and ground state.", "A rougher run with a net moment of 1 μB held in the primitive cell lay 9.4 meV per atom lower, so a state with moments probably lies lower."]}, "run_times": {"this_property": ["Our DFT code, r²SCAN single point with Bader charges (9 atoms, 225 k-points): 14 s on 16 vCPUs (AMD EPYC)."]}}